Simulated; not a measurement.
{"formula": "Y2IrSb", "space_group": "Amm2", "property": "plasma frequency and Fermi velocity", "method": {"name": "r²SCAN", "program": "The DFT code and BoltzTraP2 26.3.1", "known_error": "In our tests on 28 metals, its plasma frequencies missed the measured ones by 13% in the median and were mostly too high, most of all in the magnets Fe and FeSn, at 1.7 and 2.6 times the measured."}, "notes": ["BoltzTraP2 interpolated the bands from 864 irreducible k-points. The sums over the Fermi surface are at 300 K, without spin–orbit coupling. The plasma frequency is Drude's, unscreened. All electrons are taken to have one mean free path λ, which isn't calculated. Correlations that make electrons heavier are left out."], "values": {"plasma_frequency_eV": 2.28, "rms_fermi_velocity_1e5_m_per_s": 3.77, "resistivity_times_mean_free_path_1e-16_ohm_m2": 38.7, "lowest_plasma_frequency_eV": 0.88, "highest_plasma_frequency_eV": 2.92, "resistivity_times_mean_free_path_along_best_axis_1e-16_ohm_m2": 25.4, "resistivity_times_mean_free_path_along_worst_axis_1e-16_ohm_m2": 209}, "structure": {"cell": {"a": 4.285, "b": 4.061, "c": 11.156}, "sites": [["Y", "2a", 0, 0, 0], ["Y", "2b", 0.5, 0, 0.291], ["Ir", "2a", 0, 0, 0.747], ["Sb", "2b", 0.5, 0, 0.576]], "relaxed_in": "r²SCAN", "starting_structure": "a calculated one from the Alexandria database"}, "ground_state": {"method": "r²SCAN", "program": "dft", "energy_above_hull_meV_per_atom": 111, "magnetic_order": "none"}, "notes_on_the_results": {"notes": ["The plasma frequency is 2.92 eV along b, 2.50 along a and 0.88 along c, with a root mean square of 2.28. On their own k-mesh, these sums have 0.34 states per eV and atom at the Fermi level.", "The resistivity times λ is 25.4 × 10⁻¹⁶ Ω m² along b, 30.0 along a and 209 along c, with a harmonic mean of 38.7."]}, "run_times": {"this_property": ["r²SCAN single point with band energies, 4 runs (4 atoms, 480 k-points): from 23 s (bands at 342 k-points) to 48 s (bands at 320 k-points) on 4 vCPUs (Intel Xeon), summing to 2.2 min.", "r²SCAN single point with band energies (4 atoms, 480 k-points, bands at 864 k-points): 21 s on 16 vCPUs (Intel Xeon).", "BoltzTraP2, band interpolation and Boltzmann transport, 3 runs (4 atoms, 3 bands): from 3 s (150 irreducible k-points) to 7 s (864 irreducible k-points) on 4 vCPUs (AMD EPYC), summing to 13 s.", "Together these used 15 vCPU-minutes."]}}